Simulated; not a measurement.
{"property": "migration barrier of a dopant or an impurity", "host": "BeO", "host_structure": "wurtzite", "guest": "Cr", "defect": "interstitial Cr", "charge": 3, "unpaired_electrons": 3, "choice_of_charge": "A rough first look in r²SCAN tried the charges +3, +2, +1 and 0. This one was taken as the lowest of those over part of the gap. It needn't be the stable one at a given Fermi level.", "definition": "The highest point of the lowest path that was found on which the guest can travel without end in at least one direction, counted from the defect's lowest form (a form is a relaxed local minimum), at a fixed charge and spin. As for diffusion in equilibrium, the path needn't pass through that form, though a guest that starts there has to get out of it first. The guest may take a host atom's site while that atom stays beside it (within 3.3 Å for the lowest form, unless the path has a lower one, and about 4.6 Å on the way, or 0.3 Å more in the larger cell). It leaves out the energy to form the defect, and any trapping at others.", "method": "Plane-wave PAW DFT in our DFT code, on the host's r²SCAN lattice, with the supercell fixed and all atoms free. Forms were relaxed from many starts and joined by climbing-image elastic bands, in r²SCAN at 420 eV, in 144 sites with one mean-value k-point. The search then went on from its low forms and hops in 432 sites with the Γ point. In all it took 157 relaxations and 139 bands in r²SCAN. r²SCAN's barrier is from single points on the deciding structures, at 520 eV with one mean-value k-point. HSE06's adds to each of those the change from r²SCAN to HSE06 in the 144-site cell, where both relaxed the forms and the bands. HSE06 had no search of its own. The number of unpaired electrons was held, and a path on which it changes could be lower. A charged cell has a uniform background, and no correction, which would nearly cancel in a barrier. There is no zero-point, thermal, spin–orbit or added dispersion term.", "known_errors": "Against measured barriers of interstitials, r²SCAN missed 13 in covalent semiconductors, mostly silicon, by 0.11 eV on average (at worst 0.75 too low); 5 of H, Li and He in TiO₂, SnO₂ and In₂O₃ by 0.42 eV on average (at worst 1.15 too low); and 10 loosely measured ones, most in nitrides, by 0.43 eV on average (at worst 1.15 too low). HSE06 did about as well. None was of a halogen or in HfO₂, ZrO₂ or Al₂O₃, and a measured barrier can include trapping or be along a harder direction. The search can miss a lower form or path. A second one, with other random starts and twice the effort, moved 3 of 97 barriers by over 0.1 eV. VASP, on the same structures, came within 0.02 eV of 18 r²SCAN barriers of closed-shell defects in hosts with a gap, on average, and 0.11 at worst.", "migration_barrier_eV": {"r2SCAN": 2.02, "HSE06": 2.01}, "r2SCAN_barrier_is_for_travel": "within the (0 0 1) plane", "directions": {"about": "These are r²SCAN's as relaxed, and those by extent count from form A. Directions and planes are in the conventional cell, and stand for their equivalents, which together may span more dimensions than one path does. All but the lowest had a lighter search, and so are upper bounds.", "r2SCAN_barriers_by_extent_of_travel_eV": {"within the (0 0 1) plane": 2.02, "in all three dimensions": 2.45}}, "path": {"about": "Structures and energies here are r²SCAN's as relaxed, before the final single points, and energies count from form A. A letter stands for all of a form's copies by symmetry, and a hop may be taken either way. Up to five of the lowest forms are listed, with those on the path. Other atoms than those named may lie well off their sites.", "forms": {"A": {"r2SCAN_energy_eV": 0.0, "is": "Cr between the sites. Nearest to the guest are 6 O at 1.88 to 2.01 Å and 3 Be at 2.33 Å."}, "B": {"r2SCAN_energy_eV": 0.12, "is": "Cr between the sites. Nearest to the guest are 6 O at 1.86 to 2.02 Å and 4 Be at 2.12 to 2.32 Å."}, "C": {"r2SCAN_energy_eV": 0.13, "is": "Cr between the sites. Nearest to the guest are 6 O at 1.86 to 2.03 Å and 4 Be at 2.12 to 2.32 Å."}, "D": {"r2SCAN_energy_eV": 0.55, "is": "Cr between the sites. Nearest to the guest are 6 O at 1.82 to 2.06 Å and 3 Be at 2.10 to 2.23 Å."}, "E": {"r2SCAN_energy_eV": 0.59, "is": "Cr between the sites. Nearest to the guest are 6 O at 1.84 to 2.05 Å and 3 Be at 2.11 to 2.23 Å."}, "F": {"r2SCAN_energy_eV": 0.6, "is": "Cr on a site of Be, with a displaced Be atom 3.2 Å from it. Nearest to the guest are 5 O at 1.85 to 2.09 Å."}, "G": {"r2SCAN_energy_eV": 0.9, "is": "Cr 0.4 Å from a site of Be, with a displaced Be atom 2.4 Å from it. Nearest to the guest are 5 O at 1.81 to 2.04 Å."}, "H": {"r2SCAN_energy_eV": 0.97, "is": "Cr 0.3 Å from a site of Be, with a displaced Be atom 3.0 Å from it. Nearest to the guest are 5 O at 1.82 to 2.04 Å."}, "I": {"r2SCAN_energy_eV": 1.06, "is": "Cr on a site of Be, with a displaced Be atom 2.3 Å from it. Nearest to the guest are 4 O at 1.83 to 1.89 Å and 1 O at 2.13 Å."}}, "hops": [{"hop": 1, "between": ["A", "B"], "largest_moves": "Be by 0.8 Å", "r2SCAN_energies_along_it_eV": [0.0, 0.11, 0.18, 0.16, 0.12]}, {"hop": 2, "between": ["B", "D"], "largest_moves": "Be by 0.8 Å", "r2SCAN_energies_along_it_eV": [0.12, 0.27, 0.48, 0.56, 0.55]}, {"hop": 3, "between": ["D", "I"], "largest_moves": "Be by 1.8 Å and Cr by 1.6 Å", "r2SCAN_energies_along_it_eV": [0.55, 1.07, 1.41, 2.02, 1.55, 1.42, 1.32, 1.06], "is_the_highest": true, "its_moments_or_occupations_change_on_the_way": true}, {"hop": 4, "between": ["I", "F"], "largest_moves": "Be by 1.1 Å and Be by 1.1 Å", "r2SCAN_energies_along_it_eV": [1.06, 1.15, 1.0, 0.72, 0.6]}, {"hop": 5, "between": ["H", "F"], "largest_moves": "Be by 1.7 Å", "r2SCAN_energies_along_it_eV": [0.97, 1.08, 1.08, 0.81, 0.6]}, {"hop": 6, "between": ["G", "H"], "largest_moves": "Be by 1.0 Å and Be by 1.0 Å", "r2SCAN_energies_along_it_eV": [0.9, 1.09, 1.15, 1.11, 0.97]}], "a_sequence_of_hops_that_repeats": [1, 2, 3, 4, 5, 6, 6, 5, 4, 3, 2, 1], "at_the_highest_saddle": "Nearest to the guest are 3 O at 1.74 to 1.94 Å."}, "r2SCAN_as_relaxed_by_sites_in_the_supercell_eV": {"144": 2.0, "432": 2.02, "144, for the larger cell's form and saddle": 2.0}, "structures": {"about": "The cells are the host's r²SCAN ones. The atoms are those within 4.5 Å of the guest, in Å from it, as r²SCAN relaxed them. The saddle needn't lie beside the lowest form.", "space_group": "P6_3mc (186)", "conventional_cell_ang": [[2.69, 0.0, 0.0], [-1.345, 2.33, 0.0], [0.0, 0.0, 4.37]], "supercell_ang": [[0.0, 13.979, 0.0], [-12.106, 6.99, 0.0], [0.0, 0.0, 17.479]], "lowest_form": ["Cr 0.00 0.00 0.00", "O 1.29 -0.75 1.14", "O -1.29 -0.75 1.14", "O 0.00 1.49 1.14", "O 0.00 -1.53 -1.30", "O 1.33 0.77 -1.30", "O -1.32 0.77 -1.30", "Be 1.47 -0.85 -1.59", "Be 0.00 1.70 -1.59", "Be -1.47 -0.85 -1.60", "Be 0.00 -1.65 1.71", "Be -1.43 0.82 1.71", "Be 1.43 0.82 1.71", "Be 0.00 -3.16 -0.64", "Be -2.74 1.58 -0.64", "Be 2.74 1.58 -0.64", "O 0.00 -3.10 0.99", "O 2.68 1.55 0.99", "O -2.68 1.55 0.99", "O 2.76 -1.59 -1.31", "O 0.00 3.18 -1.31", "O -2.76 -1.59 -1.31", "Be -2.70 -1.56 1.53", "Be 2.70 -1.56 1.53", "Be 0.00 3.12 1.53", "Be 1.42 0.82 -3.09", "Be 0.00 -1.64 -3.09", "Be -1.42 0.82 -3.09", "O 0.00 -1.58 3.27", "O 1.36 0.79 3.27", "O -1.36 0.79 3.27", "O -1.38 -0.79 -3.31", "O 1.38 -0.79 -3.31", "O 0.00 1.59 -3.31", "Be -1.36 -0.79 3.77", "Be 1.36 -0.79 3.77", "Be 0.00 1.57 3.77", "Be -4.06 -0.77 -0.67", "Be 4.07 -0.77 -0.67", "Be -2.70 -3.13 -0.67", "Be 2.70 -3.13 -0.67", "Be 1.36 3.91 -0.67", "Be -1.36 3.91 -0.67", "O 2.68 -3.09 0.96", "O -2.68 -3.09 0.96", "O -4.02 -0.78 0.96", "O 4.02 -0.78 0.96", "O 1.34 3.87 0.96", "O -1.34 3.87 0.96", "O -1.34 -3.87 -1.22", "O -4.02 0.77 -1.22", "O 1.34 -3.87 -1.22", "O 2.68 3.09 -1.22", "O 4.02 0.77 -1.22", "O -2.68 3.09 -1.22", "Be -1.36 -3.90 1.53", "Be -4.05 0.77 1.53", "Be 4.05 0.77 1.53", "Be 1.36 -3.90 1.53", "Be 2.70 3.12 1.53", "Be -2.70 3.12 1.53", "O 2.69 -1.55 3.17", "O 0.00 3.11 3.17", "O -2.69 -1.55 3.17", "Be 2.88 -1.66 -2.96", "Be 0.00 3.32 -2.96", "Be -2.88 -1.66 -2.96"], "highest_saddle": ["Cr 0.00 0.00 0.00", "O 0.06 -0.78 1.56", "O -1.43 0.15 -1.13", "O 1.50 0.01 -1.22", "O -1.21 1.48 1.10", "O 1.39 1.48 1.09", "Be -1.39 1.74 -0.57", "O 0.10 -2.21 -0.81", "Be -1.40 0.01 1.92", "Be 1.50 1.77 -0.55", "Be 0.78 -1.35 -1.80", "Be 1.54 0.01 1.89", "O 0.08 2.37 -1.06", "Be -2.70 -0.74 -0.48", "Be 0.08 2.37 1.72", "O -2.61 -0.74 1.18", "Be 2.87 -0.75 -0.47", "Be 0.07 -2.41 1.81", "Be -1.34 0.08 -2.75", "O 2.76 -0.75 1.17", "O 0.13 -0.76 -3.16", "Be 1.57 0.19 -2.90", "Be -1.27 -3.03 -0.45", "Be 1.43 -3.10 -0.39", "O -1.27 -3.08 1.20", "O -2.60 -2.26 -1.02", "O 1.44 -3.09 1.23", "Be 0.07 2.42 -2.74", "O 2.73 -2.26 -1.05", "O -1.31 0.04 3.46", "O 1.46 0.04 3.45", "O -2.67 2.44 -1.05", "O -1.26 1.62 -3.24", "O 2.80 2.41 -1.05", "Be -2.62 -2.32 1.73", "O 1.44 1.68 -3.27", "Be -2.67 2.39 1.71", "Be 0.07 3.97 -0.49", "Be 2.78 -2.32 1.75", "Be 0.08 -0.76 3.96", "O 0.08 3.89 1.15", "Be 2.82 2.38 1.71", "O 0.08 2.35 3.34", "O -3.99 0.05 -1.03", "O 0.08 -2.33 3.43", "O -2.62 -0.73 -3.24", "O 4.13 0.05 -1.03", "Be 0.03 -2.37 -3.55", "Be -4.00 1.61 -0.50", "Be -3.99 0.04 1.71", "O 2.81 -0.72 -3.26", "Be -2.63 -2.28 -2.68", "O -3.96 1.59 1.16", "Be -1.27 1.61 3.94", "Be 4.15 1.61 -0.49", "Be 1.43 1.60 3.93", "Be 4.15 0.04 1.72", "Be -2.64 2.41 -2.72"]}, "warnings_in_any_run_including_those_set_aside": {"cutoff_below_recommended": "The cutoff of 420 eV is below the recommended 500 eV.", "changed_orbitals": "An atom's p, d or f electrons moved to other orbitals or atoms between two SCF runs.", "changed_spin": "The magnetic moment of an atom or the cell changed by 0.3 Bohr magnetons between two SCF runs.", "neb_electronic_states": "The barrier may be based on energies from two different electronic states.", "neb_end_point": "The last end point is at least 0.207 eV higher than another geometry on the same side of the energy maximum, so the barrier from this end point is underestimated.", "barrier_in_doubt": "The barrier may be inaccurate."}, "run_times": ["a first look at one charge, with several r²SCAN relaxations side by side, in our DFT code (145 atoms): 470 s on 16 vCPUs (AMD EPYC).", "a stretch of the search, which is many r²SCAN relaxations and elastic bands, in our DFT code, 10 runs (145 to 433 atoms): 1,610 to 6,834 s each on 16 vCPUs (AMD EPYC).", "r²SCAN single point, in our DFT code, 4 runs (145 atoms): 20 to 37 s each on 16 vCPUs (AMD EPYC).", "r²SCAN single point, at the higher cutoff and on the finer mesh, in our DFT code, 5 runs (433 atoms): 167 to 189 s each on 16 vCPUs (AMD EPYC).", "relaxations in r²SCAN and then in HSE06, in our DFT code, 2 runs (145 atoms): 184 to 198 s each on 16 vCPUs (AMD EPYC).", "elastic bands in r²SCAN and then in HSE06, with their ends' relaxations, in our DFT code, 3 runs (145 atoms): 1,265 to 1,405 s each on 16 vCPUs (AMD EPYC).", "HSE06 single point, in our DFT code (145 atoms): 130 s on 16 vCPUs (AMD EPYC)."]}